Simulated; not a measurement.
{"formula": "CaMo6S8", "space_group": "R-3", "property": "surface energy and work function", "of": {"face": "(1 0 -1 1)", "termination": "half a plane of Ca, with S at 0.83 Å beneath it as cut"}, "method": {"name": "r²SCAN on a slab", "program": "dft", "known_error": "In our r²SCAN tests, work functions were 0.2 eV too low on average and up to 0.7 (37 faces of 16 crystals), and five elements' mean surface energies within 21% of measurement; compounds' are untested."}, "notes": ["The surface stress is rough: in our test on one face of a metal, it went from 0.8 to 1.9 N/m with the mesh and the thickness.", "The cut leaves half of one plane on each side, and a face that ends in a whole plane can have very different values.", "The cut breaks 9.3 Ca–S (2.72 to 3.10 Å), 4.7 Mo–S (2.59 Å) and 2.3 Mo–Mo (3.28 Å) bonds per nm², for the two new faces together.", "The slab is bare and stoichiometric. A learned potential (PET-OMat) chose its cut and starting positions, from which r²SCAN relaxed it, with its middle held. A reconstruction may have been missed, and no other thickness was tried."], "caution": "Some of these results are doubtful; see the notes after them.", "values": {"surface_energy_J_per_m2": 0.54, "work_function_eV": 4.62, "tensile_surface_stress_averaged_over_directions_N_per_m": -1.0, "outer_atoms_move_out_from_slab_middle_A": {"Ca": -1.2}}, "structure": {"cell": {"a": 9.242, "c": 11.374}, "sites": [["Ca", "3a", 0, 0, 0], ["Mo", "18f", 0.0158, 0.1728, 0.4024], ["S", "6c", 0, 0, 0.2396], ["S", "18f", 0.0068, 0.3777, 0.251]], "relaxed_in": "r²SCAN", "starting_structure": "a calculated one from the Materials Project", "slab": {"atoms": 60, "thickness_A": 13.1, "surface_cell": {"a": 6.55, "b": 13.09, "gamma": 89.8}}}, "ground_state": {"method": "r²SCAN", "program": "dft", "energy_above_hull_meV_per_atom": 0, "magnetic_order": "none"}, "notes_on_the_results": {"notes": ["Relaxing moves Ca atoms by up to 1.3 Å, so the values are of a face that has rearranged, and may no longer end as it was cut.", "Another cut of this face gives 0.59 J/m², as the mean of its two sides.", "The remaining notes are on the crystal's structure and ground state.", "The ground state's Fermi level lies about 0.3 eV below a gap of about 1.3 eV, with 2 holes between them for every 15 atoms."]}, "run_times": {"this_property": ["The learned potential PET-OMat, first guess at the structure, which DFT may not use (15 atoms): 9 s on 4 vCPUs (Intel Xeon).", "The learned potential PET-OMat, screening and relaxations of candidate slabs, 3 runs (at most 112 atoms): from 83 s (1 face) to 5.6 min (16 faces) on 16 vCPUs, summing to 8.8 min.", "r²SCAN relaxation in a fixed cell, 4 runs (cell with vacuum): from 82 s (45 atoms, 24 k-points, 8 steps) to 2.0 min (30 atoms, 36 k-points, 11 steps) on 16 vCPUs (AMD EPYC), summing to 6.3 min.", "r²SCAN single point, 8 runs: from 38 s (15 atoms, 810 k-points) to 1.9 min (30 atoms, 450 k-points) on 16 vCPUs (AMD EPYC), summing to 10 min.", "Together these used 6.7 vCPU-hours.", "These runs were for 4 cuts of its faces together."]}}